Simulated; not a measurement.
{"property": "core-level binding energies and their shifts (XPS)", "surface": "bare TiN(100)", "species": "What this step leaves on the surface.", "step": "Dissociative adsorption, on bare TiN(100): SiMe₃(NHSiMe₃) dissociates at its bond to NHSiMe₃", "equation": "SiMe₃(NHSiMe₃) → SiMe₃* + NHSiMe₃*", "notation": "A star marks what is bound to the surface. Me is methyl and NHSiMe₃ is trimethylsilylamido.", "molecules": ["SiMe₃(NHSiMe₃), hexamethyldisilazane (HMDS)"], "series": ["Core levels after a step on several surfaces: SiMe₃(NHSiMe₃) dissociates at its bond to NHSiMe₃, changing the surface", "Core levels after a step on bare TiN(100): SiMe₃L dissociates at its bond to L, changing the ligand L"], "slab": "The slab was cut from the bulk crystal, with 4 atomic layers. The lowest 2 are held at the bulk's places. Here its cell has 52 Ti, 53 N, 2 Si, 6 C and 19 H in all, on 1.16 nm², which makes 0.86 of the added species per nm².", "definition": "A binding energy is the energy that takes one electron out of that atom's core shell, with the other electrons relaxed and the nuclei held, as in the main line of an X-ray photoelectron spectrum (XPS). It counts from the Fermi level. For a shift from a gas, the clean face's work function is added. A shift is this line less the other, so that a positive one is a higher binding energy. Its initial-state part is the change in the depth of the shell's Kohn–Sham level without a hole, and its final-state part is the rest, which is negative where the hole is better screened. Satellites, multiplets and vibrations are left out.", "method": "Plane-wave PAW DFT in VASP 6.6.1, in r²SCAN, RPBE and PBEsol, all on that one structure, with a cutoff of 450 eV, real-space projectors, Gaussian smearing of 0.15 eV, a Γ-centred 3×3 mesh, and the Coulomb kernel cut off across the vacuum. The PAW files are Ti_sv, N_GW, Si_GW, C and H. Each energy is the difference of two self-consistent total energies, with and without the hole (ΔSCF). The hole is spherical and has no spin, and the rest of the core is frozen. The runs have no spin. The electron goes to the Fermi level. Our own classical correction, for a charge and its mirror image with the calculated dipole, takes out the repulsion of the hole's periodic images. Charges are Bader's, from critic2, and count the hole's own. They're only a rough guide to a shift, since a hole makes its atom's basin swell, and the border between two atoms of one element moves easily. So a species' gain of Bader electrons overstates what the hole draws from the slab, most of all where its atom is bonded to the surface. A bond here is a distance within about 0.4 Å of the sum of two covalent radii. For H that is 0.3 Å, so a line's fragment may be named without an H that bridges to the surface.", "scale": "The calculation gives only differences, so each functional is made to match one measured line of each element, which no shift depends on: Si 2p3/2 at 107.1 eV in SiH4 gas (our estimate from the 107.3 eV that Ozaki et al., 2016 give for Si 2p, which we take for the doublet's centre); N 1s at 405.52 eV in NH3 gas (as given by Jana and Herbert, 2023); C 1s at 290.84 eV in CH4 gas (as given by Wang and Chong, 2025); Ti 2p3/2 at 453.8 eV from the Fermi level in titanium (as given by the X-Ray Data Booklet).", "known_errors": "Our lab check was on faces of metals, clean and with atoms or small molecules. r²SCAN missed 19 measured shifts of the substrate's own top atoms by 0.07 eV on average, or 20% of their mean size (RPBE by 0.06 eV and PBEsol by 0.06 eV), and by 0.1 at most, and had the right sign in 15 of the 15 of 0.2 eV or more. It missed 34 binding energies by 0.20 eV on average, or 0.05% (RPBE by 0.26 eV and PBEsol by 0.27 eV), and by 0.7 at most. In a change of those from one species or surface to another it missed by 0.29 eV, or 23% of the changes' mean size. That met our own marks. It had no case like this one, with such a species on this sort of substrate, so these values' errors may be larger. The scale of Ti is set in a metallic crystal, and carries over to other materials less well. On such scales r²SCAN's binding energies of gases were off from measurements by -0.1 to +0.1 eV for Sn, -1.2 to -0.3 eV for Ti, -1.1 to -0.3 eV for Cr, +0.3 to +0.4 eV for Fe and +0.2 to +0.9 eV for Co (at most 0.3%), and no other element was tested. A distance between such a line and another element's has that error too, and shifts between like compounds should be surer. On the molecules by which we chose the PAW files, r²SCAN's shifts differed on average from those of all-electron PySCF, whose whole core relaxes, by 0.18 eV for Si (7%; 6 molecules; 0.11 eV in the final-state part alone), 0.04 eV for N (1%; 8 molecules; 0.02 eV in the final-state part alone), 0.05 eV for C (1%; 10 molecules; 0.03 eV in the final-state part alone) and 0.09 eV for Ti (3%; 3 molecules; 0.10 eV in the final-state part alone). In tests on Al, Cu or Ru, a line moved by 0.02 eV on average and 0.07 at most with the holes twice as far apart, at the same coverage (6 holes, in PBEsol); by 0.01 eV on average and 0.02 at most with a finer k-mesh (6 holes, in PBEsol); by 0.04 eV on average and 0.14 at most with a cutoff of 600 eV and exact projectors (6 holes, in r²SCAN). At the top of a tall species the holes' distance moved one by 0.11 eV. No thicker slab of a metal was tested. No shift of a surface species from a free molecule was checked against measurements, and such a one also has the error of the face's vacuum level. The lines are for this coverage, and include the field of the species in the other cells. In three PBEsol tests outside metals, a quarter of the coverage moved a line by 0.14 to 0.37 eV, or 14 to 27% of the species' change to the vacuum level. A line also depends on its structure: bonds 0.02 Å shorter moved one molecule's Hf 4f by 0.22 eV.", "doubts_on_the_structure": ["The program warned of the electronic state or energy of the lowest product (density in vacuum)."], "substrate": {"about": "Its own lines are of a hole in a supercell of 128 atoms of the bulk crystal, at the slab's calculated lattice. The scales' crystals have lattices of their own, so even a pure metal's line can differ a little from the one that sets its scale.", "binding_energy_eV": {"Ti 2p3/2": {"r²SCAN": 454.73, "RPBE": 454.75, "PBEsol": 454.76}, "N 1s": {"r²SCAN": 397.22, "RPBE": 397.22, "PBEsol": 397.43}}, "clean_face's_work_function_eV": {"r²SCAN": 2.71, "RPBE": 2.63, "PBEsol": 2.91}, "work_function_with_the_species_in_r²SCAN_eV": 2.65}, "lines": [{"line": "Si 2p3/2", "atom": "Si1", "which_is": "Si in C3H9Si, bonded to 3 C, and to N of the surface", "atoms_like_it_with_itself": 1, "bond_lengths_ang": {"C": [1.88, 1.88, 1.9], "surface N": [1.75]}, "height_over_the_clean_face's_outermost_heavy_atom_ang": 2.0, "doubt": "With a hole in every cell the work function is under 2 eV, so the species probably draws too many electrons. In one such test, putting the holes twice as far apart cut those by 30%, and the line by 0.11 eV.", "binding_energy_eV": {"r²SCAN": 101.72, "RPBE": 101.59, "PBEsol": 101.53}, "shifts": [{"from": "free SiMe3(NHSiMe3)'s Si bonded to N and 3 C", "eV": {"r²SCAN": -1.47, "RPBE": -1.59, "PBEsol": -1.45}, "initial-state_part_in_r²SCAN_eV": 0.61, "final-state_part_in_r²SCAN_eV": -2.08}], "in_r²SCAN": {"bader_charge_without_and_with_the_hole_e": [2.83, 2.08], "species'_gain_of_bader_electrons_with_the_hole": 0.69, "correction_for_the_hole's_images_already_included_eV": -0.03}}, {"line": "N 1s", "atom": "N2", "which_is": "N in C3H10NSi, bonded to H and Si, and to Ti of the surface", "atoms_like_it_with_itself": 1, "bond_lengths_ang": {"H": [1.02], "Si": [1.71], "surface Ti": [1.98]}, "height_over_the_clean_face's_outermost_heavy_atom_ang": 2.1, "doubt": "With a hole in every cell the work function is under 2 eV, so the species probably draws too many electrons. In one such test, putting the holes twice as far apart cut those by 30%, and the line by 0.11 eV.", "binding_energy_eV": {"r²SCAN": 397.28, "RPBE": 397.21, "PBEsol": 397.29}, "shifts": [{"from": "the substrate's own line", "eV": {"r²SCAN": 0.06, "RPBE": 0.0, "PBEsol": -0.14}, "initial-state_part_in_r²SCAN_eV": -1.13, "final-state_part_in_r²SCAN_eV": 1.19}, {"from": "free SiMe3(NHSiMe3)'s N bonded to H and 2 Si", "eV": {"r²SCAN": -3.12, "RPBE": -3.18, "PBEsol": -3.0}, "initial-state_part_in_r²SCAN_eV": -0.71, "final-state_part_in_r²SCAN_eV": -2.41}], "in_r²SCAN": {"bader_charge_without_and_with_the_hole_e": [-1.73, -1.45], "species'_gain_of_bader_electrons_with_the_hole": 0.48, "correction_for_the_hole's_images_already_included_eV": -0.04}}, {"line": "C 1s", "atom": "C3", "which_is": "C in C3H9Si, bonded to 3 H and Si", "atoms_like_it_with_itself": 3, "bond_lengths_ang": {"H": [1.09, 1.09, 1.1], "Si": [1.88]}, "height_over_the_clean_face's_outermost_heavy_atom_ang": 2.9, "doubt": "With a hole in every cell the work function is under 2 eV, so the species probably draws too many electrons. In one such test, putting the holes twice as far apart cut those by 30%, and the line by 0.11 eV.", "binding_energy_eV": {"r²SCAN": 285.4, "RPBE": 285.3, "PBEsol": 285.23}, "shifts": [{"from": "free SiMe3(NHSiMe3)'s C bonded to 3 H and Si", "eV": {"r²SCAN": -1.48, "RPBE": -1.63, "PBEsol": -1.5}, "initial-state_part_in_r²SCAN_eV": 0.5, "final-state_part_in_r²SCAN_eV": -1.98}], "in_r²SCAN": {"bader_charge_without_and_with_the_hole_e": [-0.76, -1.46], "species'_gain_of_bader_electrons_with_the_hole": 0.51, "range_of_the_like_atoms'_initial-state_shifts_from_this_one_eV": [-0.09, 0.06], "correction_for_the_hole's_images_already_included_eV": -0.02}}, {"line": "Si 2p3/2", "atom": "Si4", "which_is": "Si in C3H10NSi, bonded to N and 3 C", "atoms_like_it_with_itself": 1, "bond_lengths_ang": {"N": [1.71], "C": [1.88, 1.88, 1.88]}, "height_over_the_clean_face's_outermost_heavy_atom_ang": 3.3, "doubt": "With a hole in every cell the work function is under 2 eV, so the species probably draws too many electrons. In one such test, putting the holes twice as far apart cut those by 30%, and the line by 0.11 eV.", "binding_energy_eV": {"r²SCAN": 101.32, "RPBE": 101.23, "PBEsol": 101.15}, "shifts": [{"from": "free SiMe3(NHSiMe3)'s Si bonded to N and 3 C", "eV": {"r²SCAN": -1.86, "RPBE": -1.94, "PBEsol": -1.83}, "initial-state_part_in_r²SCAN_eV": -0.27, "final-state_part_in_r²SCAN_eV": -1.59}], "in_r²SCAN": {"bader_charge_without_and_with_the_hole_e": [2.87, 2.24], "species'_gain_of_bader_electrons_with_the_hole": 0.43, "correction_for_the_hole's_images_already_included_eV": -0.11}}, {"line": "C 1s", "atom": "C5", "which_is": "C in C3H10NSi, bonded to 3 H and Si", "atoms_like_it_with_itself": 3, "bond_lengths_ang": {"H": [1.09, 1.09, 1.09], "Si": [1.88]}, "height_over_the_clean_face's_outermost_heavy_atom_ang": 5.0, "doubt": "With a hole in every cell the work function is under 2 eV, so the species probably draws too many electrons. In one such test, putting the holes twice as far apart cut those by 30%, and the line by 0.11 eV. The hole draws much of an electron from the slab, although it lies over 4 Å above the surface. That state may be weak in a spectrum, whose main line would then lie higher.", "binding_energy_eV": {"r²SCAN": 285.57, "RPBE": 285.38, "PBEsol": 285.43}, "shifts": [{"from": "free SiMe3(NHSiMe3)'s C bonded to 3 H and Si", "eV": {"r²SCAN": -1.31, "RPBE": -1.55, "PBEsol": -1.31}, "initial-state_part_in_r²SCAN_eV": -0.08, "final-state_part_in_r²SCAN_eV": -1.23}], "in_r²SCAN": {"bader_charge_without_and_with_the_hole_e": [-0.63, -1.45], "species'_gain_of_bader_electrons_with_the_hole": 0.71, "range_of_the_like_atoms'_initial-state_shifts_from_this_one_eV": [-0.01, 0.24], "correction_for_the_hole's_images_already_included_eV": -0.03}}, {"line": "Ti 2p3/2", "atom": "Ti6", "which_is": "surface Ti bonded to 5 N, and to N of the species", "atoms_like_it_with_itself": 1, "bond_lengths_ang": {"N": [2.11, 2.11, 2.13, 2.17, 2.28], "species N": [1.98]}, "height_over_the_clean_face's_outermost_heavy_atom_ang": 0.2, "binding_energy_eV": {"r²SCAN": 455.32, "RPBE": 455.25, "PBEsol": 455.23}, "shifts": [{"from": "the substrate's own line", "eV": {"r²SCAN": 0.59, "RPBE": 0.49, "PBEsol": 0.47}, "initial-state_part_in_r²SCAN_eV": 0.58, "final-state_part_in_r²SCAN_eV": 0.01}], "in_r²SCAN": {"bader_charge_without_and_with_the_hole_e": [1.97, 1.6], "correction_for_the_hole's_images_already_included_eV": 0.0}}, {"line": "N 1s", "atom": "N7", "which_is": "surface N bonded to 5 Ti, and to Si of the species", "atoms_like_it_with_itself": 1, "bond_lengths_ang": {"Ti": [2.24, 2.25, 2.26, 2.26, 2.43], "species Si": [1.75]}, "height_over_the_clean_face's_outermost_heavy_atom_ang": 0.3, "binding_energy_eV": {"r²SCAN": 397.62, "RPBE": 397.56, "PBEsol": 397.73}, "shifts": [{"from": "the substrate's own line", "eV": {"r²SCAN": 0.4, "RPBE": 0.34, "PBEsol": 0.3}, "initial-state_part_in_r²SCAN_eV": 0.08, "final-state_part_in_r²SCAN_eV": 0.32}], "in_r²SCAN": {"bader_charge_without_and_with_the_hole_e": [-2.09, -1.66], "correction_for_the_hole's_images_already_included_eV": 0.0}}], "agreement_of_the_functionals": {"shifts_whose_sign_they_agree_on": 7, "shifts_whose_sign_they_disagree_on": 0, "other_shifts_within_0.1_eV_of_zero_in_one_or_more": 1, "their_mean_span": "0.16 eV, or 12% of the shifts' mean size"}, "clean_face's_top_atoms'_binding_energies_in_r²SCAN_eV": ["N bonded to 5 Ti, 0.0 Å deep: 396.83", "Ti bonded to 5 N, 0.2 Å deep: 454.80", "N bonded to 6 Ti, 2.2 Å deep: 397.44", "Ti bonded to 6 N, 2.2 Å deep: 454.55"], "structure": {"about": "In Å, with z along the outward normal. The atoms with lines are numbered, and the rest of the species and the slab's nearest atoms follow.", "cell_ang": [[10.77, 0.0, 0.0], [0.0, 10.77, 0.0], [0.0, 0.0, 23.0]], "atoms": ["Si1 0.00 0.00 0.00", "N2 2.74 -3.67 0.12", "C3 -1.21 1.14 0.88", "Si4 2.62 -4.91 1.29", "C5 2.29 -4.16 2.98", "Ti6 2.73 -3.69 -1.87", "N7 -0.21 0.05 -1.74", "C -0.23 -1.74 0.68", "H 0.46 -2.50 0.28", "H 0.02 -1.70 1.75", "H -1.25 -2.10 0.59", "C 1.70 0.58 0.60", "H 1.79 0.19 1.62", "H 1.77 1.67 0.65", "H 2.60 0.20 0.09", "H -2.25 0.86 0.72", "H -1.10 2.19 0.57", "H -1.01 1.11 1.96", "C 1.20 -6.07 0.87", "C 4.18 -5.96 1.42", "H 0.32 -5.51 0.53", "H 0.89 -6.66 1.74", "H 1.47 -6.81 0.11", "H 4.41 -6.46 0.47", "H 5.04 -5.35 1.69", "H 4.08 -6.74 2.18", "H 2.27 -4.92 3.76", "H 1.32 -3.64 2.99", "H 3.06 -3.43 3.25", "H 2.95 -2.76 0.50", "N 4.79 -3.26 -2.08", "N 3.12 -5.76 -2.05", "N 2.29 -1.61 -2.04", "N 0.61 -4.10 -2.06", "Ti -0.64 2.21 -2.18", "Ti -2.37 -0.38 -2.18", "Ti 0.22 -2.13 -2.16", "Ti 1.97 0.48 -2.16", "N 2.69 -3.68 -4.15", "Ti 1.04 -6.15 -2.16", "Ti -0.19 0.05 -4.17", "N 1.45 2.53 -2.04", "N 3.95 0.88 -2.03", "N -1.87 -2.44 -2.04", "N -2.70 1.70 -2.04", "N 5.59 -7.41 -2.03", "Ti 5.18 -5.34 -2.18", "Ti 4.38 -1.21 -2.19", "N -1.05 4.19 -2.02", "Ti 3.10 -5.72 -4.19", "Ti 4.74 -3.28 -4.21", "Ti 2.27 -1.64 -4.17", "Ti 3.53 -7.81 -2.20", "Ti 0.65 -4.08 -4.19"]}, "run_times": ["the ground state of a slab in VASP, in PBEsol and then RPBE and then r²SCAN (132 atoms): 4,173 s on 16 vCPUs (AMD EPYC).", "a core hole of a slab in VASP, in PBEsol and then RPBE and then r²SCAN, 7 runs (132 atoms): 2,775 to 4,188 s each on 16 vCPUs (AMD EPYC, Intel Xeon)."]}